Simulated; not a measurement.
{"formula": "Sc2AgS", "space_group": "Cmcm", "property": "optical response and colour of a metal", "method": {"name": "r²SCAN", "program": "dft", "known_error": "In our tests on 21 metals, its reflectance near 633 nm missed the measured one by 4 percentage points in the median, but by 19 to 28 in copper, TiN and AuAl₂, and in an earlier test by 38 in VN."}, "notes": ["The spectrum is that of independent particles, without local fields or spin–orbit coupling. The free electrons' damping isn't calculated, but taken as 0.1 eV. The transitions between bands are smeared by 0.1 eV, and their lifetimes, which would smooth peaks and dips, are left out.", "A reflectance is a flat surface's at normal incidence, and the colour is that of its mirror reflection in daylight. They and ε are means over polarisations. The film is free-standing and has that mean ε, and the sunlight is AM1.5G. The sphere is far smaller than the wavelength, and a value for a range is a mean over photon energy.", "r²SCAN puts the filled d bands of Ag too high, so any transitions from them begin too low, in a true metal by some tenths of an eV.", "The lowest plasmon is taken as the first energy at which ε₁ rises through zero with an ε₂ under 2, or under 5 if that zero is sharp. The strongest peak of energy loss can lie far higher. Over 8 eV ε₁ often grazes zero, so the plasmon can be many eV wide, and another zero could have counted. Its energy hasn't been tested against measurement."], "values": {"unscreened_plasma_energy_of_free_electrons_eV": 3.51, "least_unscreened_plasma_energy_over_polarisations_eV": 1.89, "polarisation_of_plasmon_and_onset": "along a", "lowest_plasmon_eV": 11.65, "interband_onset_eV": null, "reflectance_percent": {"450 nm": 35, "550 nm": 42, "633 nm": 60, "650 nm": 62}, "permittivity_at_633_nm": {"ε1": -6.9, "ε2": 8.9}, "interband_ε2": {"0.5 eV": 81, "0.75 eV": 38, "1 eV": 24, "1.25 eV": 19, "1.5 eV": 16, "2 eV": 8.0, "3 eV": 7.3, "5 eV": 5.2}, "plasmonic_quality_−ε1/ε2_at_633_nm": 0.78, "colour_CIELAB": {"L*": 73, "a*": 10, "b*": 11, "C*": 14}, "sunlight_absorbed_by_an_opaque_piece_percent": 43, "daylight_through_a_10_nm_film_percent": 48, "width_of_hyperbolic_range_eV": 0.0, "absorption_of_a_small_sphere_in_water_um2_per_um3": {"400 to 700 nm": 29, "700 to 1350 nm": 6.9}, "mean_interband_ε2_from_800_to_2500_nm": 31}, "structure": {"cell": {"a": 3.692, "b": 21.669, "c": 3.863}, "sites": [["Sc", "4c", 0, 0.0768, 0.25], ["Sc", "4c", 0, 0.3119, 0.25], ["Ag", "4c", 0, 0.4551, 0.25], ["S", "4c", 0, 0.1938, 0.25]], "relaxed_in": "r²SCAN", "starting_structure": "a guess, made by putting other elements into a known structure and scaling its cell"}, "ground_state": {"method": "r²SCAN", "program": "dft", "energy_above_hull_meV_per_atom": 45, "magnetic_order": "none"}, "notes_on_the_results": {"notes": ["The free electrons' plasma energy is 3.51 eV (4.2 along a, 1.9 along b and 4.0 along c). The plasmon is given for light polarised along a, where the crystal conducts best. That polarisation's ε₁ first rises through zero at 2.57 eV, but with an ε₂ of 5.4 that is too damped to count as a plasmon. The lowest zero that is sharp, or has little loss, is the plasmon at 11.65 eV.", "Up to 8 eV, the mean ε₂ of the transitions between bands has a local peak of 6.4 at 6.4 eV. For light polarised along a, the ε₂ of the transitions between bands is already over 1 at 0.3 eV, the lowest energy that is looked at, so no onset is given. A clear window, in which it stays under 1 just above the plasmon, is looked for only where the plasmon lies under 5 eV.", "At 633 nm, by axis, ε is −5.5 + 6.5i along a, −11 + 12i along b and −4.5 + 8.5i along c. Depending on the polarisation, it reflects 59% along a, 68% along b and 54% along c, a contrast of 15 points by the unrounded values.", "Between 0.5 and 5 eV, a small sphere of it in water absorbs with its most prominent peak at 3.68 eV, where its cross-section for each volume is 47 μm² per μm³ and ε is −0.22 + 4.8i for the polarisation that absorbs most. The sphere's plasmon needs ε₁ near −3.5 and a small ε₂.", "From 0.3 eV, the lowest energy that is looked at, to 1.72 eV, ε₁ is negative for one polarisation and positive for another, and that is the widest of several such stretches. But to count as hyperbolic it has to be larger in size than ε₂ in both, and no such range is 0.05 eV wide. Within that stretch it comes nearest at 0.52 eV, where ε is −56 + 114i along a, 18 + 43i along b and −52 + 108i along c."]}, "run_times": {"this_property": ["r²SCAN single point with independent-particle optics (8 atoms, 495 k-points, 116 bands, k·p interpolation between the k-points): 90 s on 4 vCPUs (AMD EPYC)."]}}